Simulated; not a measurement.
{"formula": "VFeB3", "space_group": "Cmcm", "property": "optical response and colour of a metal", "method": {"name": "r²SCAN", "program": "dft", "known_error": "In our tests on 21 metals, its reflectance near 633 nm missed the measured one by 4 percentage points in the median, but by 19 to 28 in copper, TiN and AuAl₂, and in an earlier test by 38 in VN."}, "notes": ["The spectrum is that of independent particles, without local fields or spin–orbit coupling. The free electrons' damping isn't calculated, but taken as 0.1 eV. The transitions between bands are smeared by 0.1 eV, and their lifetimes, which would smooth peaks and dips, are left out.", "A reflectance is a flat surface's at normal incidence, and the colour is that of its mirror reflection in daylight. They and ε are means over polarisations. The film is free-standing and has that mean ε, and the sunlight is AM1.5G. The sphere is far smaller than the wavelength, and a value for a range is a mean over photon energy.", "These are the figures of the magnetic order that is given, and can change much with that order. The plasma energy and colour can be far off if the moments are false.", "The lowest plasmon is taken as the first energy at which ε₁ rises through zero with an ε₂ under 2, or under 5 if that zero is sharp.", "The remaining notes are on the crystal's structure and ground state.", "r²SCAN can give a metal moments that are too large, or that the real one lacks, and can choose the wrong order."], "structure": {"cell": {"a": 2.992, "b": 17.698, "c": 2.959}, "sites": [["V", "4c", 0, 0.0726, 0.25], ["Fe", "4c", 0, 0.7963, 0.25], ["B", "4c", 0, 0.3774, 0.25], ["B", "4c", 0, 0.4752, 0.25], ["B", "4c", 0, 0.6776, 0.25]], "relaxed_in": "r²SCAN", "starting_structure": "a calculated one from the Alexandria database"}, "values": {"unscreened_plasma_energy_of_free_electrons_eV": 3.29, "least_unscreened_plasma_energy_over_polarisations_eV": 2.21, "polarisation_of_plasmon_and_onset": "along c", "lowest_plasmon_eV": null, "interband_onset_eV": null, "reflectance_percent": {"450 nm": 49, "550 nm": 50, "633 nm": 54, "650 nm": 54}, "permittivity_at_633_nm": {"ε1": 3.9, "ε2": 24}, "interband_ε2": {"0.5 eV": 35, "0.75 eV": 32, "1 eV": 38, "1.25 eV": 36, "1.5 eV": 31, "2 eV": 24, "3 eV": 16, "5 eV": 10}, "colour_CIELAB": {"L*": 77, "a*": 2, "b*": 2, "C*": 3}, "sunlight_absorbed_by_an_opaque_piece_percent": 44, "daylight_through_a_10_nm_film_percent": 21, "width_of_hyperbolic_range_eV": 0.0, "absorption_of_a_small_sphere_in_water_um2_per_um3": {"400 to 700 nm": 13, "700 to 1350 nm": 4.4}, "mean_interband_ε2_from_800_to_2500_nm": 34}, "ground_state": {"method": "r²SCAN", "program": "dft", "energy_above_hull_meV_per_atom": 0, "magnetic_order": "antiferromagnetic"}, "notes_on_the_results": {"notes": ["The free electrons' plasma energy is 3.29 eV (3.7 along a, 2.2 along b and 3.7 along c). The plasmon is given for light polarised along c, where the crystal conducts best. That polarisation's ε₁ first rises through zero at 0.79 eV, but with an ε₂ of 33 that is too damped to count as a plasmon. That polarisation has no plasmon up to 24 eV.", "Up to 8 eV, the mean ε₂ of the transitions between bands has a local peak of 40 at 1.1 eV. For light polarised along c, the ε₂ of the transitions between bands is already over 1 at 0.3 eV, the lowest energy that is looked at, so no onset is given.", "At 633 nm, by axis, ε is 9.0 + 32i along a, −1.6 + 21i along b and 4.3 + 19i along c. Depending on the polarisation, it reflects 58% along a, 56% along b and 49% along c, a contrast of 9 points.", "The absorption of a small sphere of it in water has no strong, clear peak between 0.5 and 5 eV, but rises to 46 μm² per μm³ by 5 eV. The sphere's plasmon needs ε₁ near −3.5 and a small ε₂.", "From 2.33 eV to 4.00 eV, ε₁ is negative for one polarisation and positive for another, and that is the widest of several such stretches. But to count as hyperbolic it has to be larger in size than ε₂ in both, and no such range is 0.05 eV wide. Within that stretch it comes nearest at 3.16 eV, where ε is −4.4 + 16i along a, 3.6 + 13i along b and 2.8 + 15i along c."]}, "run_times": {"this_property": ["r²SCAN single point with independent-particle optics (10 atoms, 1,056 k-points, 50 empty bands, spin-polarised): 6.2 min on 16 vCPUs (AMD EPYC)."]}}